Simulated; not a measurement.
{"formula": "C12H18N4NiO3", "space_group": "P-1", "property": "relaxed structure and formation energy", "method": {"name": "r²SCAN+rVV10", "program": "dft", "known_error": "On molecular and organic crystals with hydrogen in our tests, none with a Hubbard U, it put 14 formation energies 0.1 eV per atom below their measured enthalpies, and made volumes 5% too small, on average. Its competing phases and elements may have used any of our builds. Put on one zero, their energies agreed within 0.13 meV per atom in nine of ten, but about one magnetic run in fifty ended in another state."}, "notes": ["The hull is built from a list of measured and predicted phases of these elements, in the same method. Most of those were relaxed by a learned potential and then loosely by DFT, which in a few left the potential's cell as it was.", "In our tests the cohesive energies of 22 transition metals missed by 0.4 eV per atom on average, and a compound carries its elements' errors in proportion.", "The formation energy leaves out zero-point energy, which matters with so much hydrogen.", "The cohesive energy is relative to free atoms, and not to free molecules.", "An organic compound can lie far above the hull and still keep, since its bonds change only over high barriers.", "The groups are judged by their atoms' distances, and leave out bonds to metals.", "A label such as N1 counts that element's sites, in the structure's order.", "The formation energy is relative to N₂ molecules, H₂ molecules, ferromagnetic fcc Ni, graphite and O₂ molecules.", "Our list of phases has no other structure of this formula, so none was compared."], "caution": "Some of these results are doubtful; see the notes after them.", "structure": {"cell": {"a": 7.824, "b": 9.673, "c": 9.629, "alpha": 112.76, "beta": 102.94, "gamma": 104.8}, "sites": [["N", "2i", 0.1612, 0.0197, 0.362], ["N", "2i", 0.2045, 0.7273, 0.1354], ["N", "2i", 0.2911, 0.9422, 0.5691], ["N", "2i", 0.3223, 0.6994, 0.3809], ["H", "2i", 0.0611, 0.0183, 0.8334], ["H", "2i", 0.0502, 0.753, 0.6826], ["H", "2i", 0.0064, 0.7476, 0.9645], ["H", "2i", 0.0252, 0.5166, 0.7665], ["H", "2i", 0.0597, 0.2845, 0.5855], ["H", "2i", 0.1848, 0.3313, 0.3312], ["H", "2i", 0.168, 0.071, 0.1699], ["H", "2i", 0.1868, 0.3917, 0.8911], ["H", "2i", 0.2463, 0.8641, 0.014], ["H", "2i", 0.2512, 0.6443, 0.7951], ["H", "2i", 0.2301, 0.6189, 0.534], ["H", "2i", 0.2933, 0.3822, 0.6041], ["H", "2i", 0.3503, 0.8833, 0.7613], ["H", "2i", 0.3798, 0.2735, 0.1235], ["H", "2i", 0.377, 0.1599, 0.9598], ["H", "2i", 0.4054, 0.5421, 0.9464], ["H", "2i", 0.4747, 0.669, 0.5723], ["H", "2i", 0.4556, 0.0465, 0.2888], ["Ni", "2i", 0.2336, 0.8464, 0.351], ["C", "2i", 0.0895, 0.2416, 0.3496], ["C", "2i", 0.0824, 0.0705, 0.2454], ["C", "2i", 0.1494, 0.7464, 0.9898], ["C", "2i", 0.1637, 0.2736, 0.5262], ["C", "2i", 0.165, 0.6023, 0.856], ["C", "2i", 0.2017, 0.1268, 0.5084], ["C", "2i", 0.2606, 0.5229, 0.9441], ["C", "2i", 0.2647, 0.6107, 0.11], ["C", "2i", 0.2846, 0.0883, 0.6374], ["C", "2i", 0.3313, 0.5849, 0.2531], ["C", "2i", 0.3568, 0.7053, 0.5389], ["C", "2i", 0.3928, 0.8784, 0.6594], ["O", "2i", 0.3389, 0.1851, 0.7838], ["O", "2i", 0.3842, 0.1675, 0.0652], ["O", "2i", 0.383, 0.4718, 0.2473]], "relaxed_in": "r²SCAN+rVV10", "before_relaxation": {"source": "a measured one from the Crystallography Open Database", "space_group": "P-1", "cell": {"a": 8.383, "b": 9.748, "c": 9.923, "alpha": 112.37, "beta": 105.53, "gamma": 104.4}, "sites": [["N", "2i", 0.172, 0.0177, 0.3623], ["N", "2i", 0.2135, 0.7271, 0.1371], ["N", "2i", 0.2975, 0.9366, 0.5652], ["N", "2i", 0.3215, 0.6957, 0.38], ["H", "2i", 0.0247, 0.0055, 0.8247], ["H", "2i", 0.0303, 0.7736, 0.6798], ["H", "2i", 0.0385, 0.734, 0.9594], ["H", "2i", 0.0592, 0.5264, 0.7838], ["H", "2i", 0.0791, 0.2684, 0.5676], ["H", "2i", 0.1623, 0.3157, 0.3397], ["H", "2i", 0.1665, 0.084, 0.1923], ["H", "2i", 0.1881, 0.4097, 0.9064], ["H", "2i", 0.2366, 0.8414, 0.0084], ["H", "2i", 0.2492, 0.6392, 0.8191], ["H", "2i", 0.2557, 0.6261, 0.5304], ["H", "2i", 0.2715, 0.3585, 0.5874], ["H", "2i", 0.3468, 0.868, 0.7326], ["H", "2i", 0.368, 0.251, 0.103], ["H", "2i", 0.374, 0.166, 0.965], ["H", "2i", 0.3779, 0.5349, 0.9578], ["H", "2i", 0.4597, 0.678, 0.5673], ["H", "2i", 0.4827, 0.0642, 0.2935], ["Ni", "2i", 0.2419, 0.8445, 0.3505], ["C", "2i", 0.0897, 0.2321, 0.3506], ["C", "2i", 0.0937, 0.0709, 0.2488], ["C", "2i", 0.1591, 0.7414, 0.9915], ["C", "2i", 0.1657, 0.2622, 0.5228], ["C", "2i", 0.1747, 0.6009, 0.8651], ["C", "2i", 0.2064, 0.1195, 0.5049], ["C", "2i", 0.2604, 0.5214, 0.9544], ["C", "2i", 0.2667, 0.6106, 0.1157], ["C", "2i", 0.2879, 0.0789, 0.6322], ["C", "2i", 0.3296, 0.5831, 0.2587], ["C", "2i", 0.3571, 0.702, 0.536], ["C", "2i", 0.3918, 0.8711, 0.6551], ["O", "2i", 0.3366, 0.1728, 0.7759], ["O", "2i", 0.365, 0.1656, 0.059], ["O", "2i", 0.3739, 0.4702, 0.2514]]}}, "values": {"formation_energy_eV_per_atom": -0.261, "energy_above_hull_meV_per_atom": 150, "cohesive_energy_eV_per_atom": 4.66, "band_gap_eV": 1.79, "gap_is_direct": false, "least_direct_gap_eV": 1.8, "density_g_per_cm3": 1.78, "volume_Å3_per_atom": 7.97, "magnetic_order": "none", "covalent_groups_of_non_metals_per_formula_unit": {"C12H16N4O2": 1, "H2O": 1}, "dimensions_of_bonding": 0, "is_polar": false, "nearest_neighbours_Å": {"H–O": 0.97, "H–C": 1.09, "C–O": 1.25, "N–C": 1.29, "N–Ni": 1.82}, "neighbours": {"N1 and N2": "2 C (1 at 1.29 and 1 at 1.47 Å) (111° apart) and 1 Ni at 1.87 to 1.88 Å", "N3 and N4": "2 C at 1.33 to 1.46 Å (123 to 125° apart) and 1 Ni at 1.82 Å", "H1, H2, H3, H4, H5, H6, H7, H8, H9, H10, H11, H12, H13, H16, H17 and H18": "1 C at 1.09 to 1.10 Å", "H14 and H15": "1 O at 0.97 to 0.98 Å, facing 1 O at 1.77 to 1.82 Å (O–H···O 165 to 175°)", "Ni": "4 N (2 at 1.82, 1 at 1.87 and 1 at 1.88 Å) [NiN₄ square, angles 84 to 106°]", "C1, C4, C5 and C7": "2 H at 1.09 to 1.10 Å (106 to 109° apart) and 2 C at 1.48 to 1.55 Å (C–C–C 102 to 106°)", "C2, C3, C11 and C12": "2 H at 1.09 to 1.10 Å (106 to 108° apart), 1 N at 1.46 to 1.47 Å and 1 C at 1.53 to 1.55 Å (N–C–C 105 to 107°)", "C6 and C8": "1 N at 1.29 Å and 2 C at 1.48 to 1.50 Å", "C9 and C10": "1 O at 1.25 Å, 1 N at 1.33 Å (O–C–N 128 to 129°) and 1 C at 1.49 to 1.50 Å", "O1 and O3": "1 C at 1.25 Å", "O2": "2 H at 0.97 and 0.98 Å (103° apart)"}, "lowest_mixture_of_other_formulas": [{"formula": "NH3·H2O", "space_group": "Pbca", "share_of_atoms": 0.553, "formation_energy_eV_per_atom": -0.675}, {"formula": "C", "share_of_atoms": 0.316}, {"formula": "NH3", "space_group": "P2_13", "share_of_atoms": 0.105, "formation_energy_eV_per_atom": -0.365, "structure_is_from": "the Materials Project"}, {"formula": "Ni", "share_of_atoms": 0.026}], "energy_above_that_mixture_meV_per_atom": 150}, "measured": ["Measured at 294 K: a = 8.383 Å, b = 9.748 Å, c = 9.923 Å, α = 112.37°, β = 105.53° and γ = 104.40° (J. Chem. Soc., Dalton Trans., 2002; COD 7011080). The relaxed volume is 8.8% smaller. In the measured cell, the relaxed fractional coordinates put every atom but H within 0.15 Å of its measured place, and every H within 0.34 Å. A measured place of H is often rough, above all where it was found with X-rays, which hardly see H and put it too near the atom that it is bonded to."], "notes_on_the_results": {"notes": ["DFT reaches this structure both by itself and after a learned potential has taken the relaxation's first steps. No distortion of lower symmetry was looked for, except any that an order of spins or orbitals brings, so the crystal may be unstable against one.", "Its volume ends 9% smaller and its cell's a ends 7% shorter than in the measured structure from which it began. The calculation leaves out thermal and zero-point expansion.", "The strongest bonds, judged by their lengths, form separate NiC₁₂O₂N₄H₁₆ and H₂O groups, and the shortest contact between those is H–O at 1.77 Å. Between atoms other than H it is O–O at 2.73 Å.", "No moments survive from a start with parallel spins.", "The band gap is indirect, from a point near k = (0.29, −0.02, 0.29) to the zone-boundary point k = (0.5, −0.5, 0.5). The least direct gap lies at the zone-boundary point k = (0.5, 0, 0). Here k is in the reciprocal axes of the conventional cell.", "In our tests on crystals of molecules, so narrow a gap in r²SCAN+rVV10 was typically 40 to 50% narrower than HSE06's."]}, "run_times": {"relaxation_and_ground_state": ["The learned potential PET-OMat, first guess at the structure, which DFT may not use (76 atoms): 28 s on 4 vCPUs (Intel Xeon).", "r²SCAN+rVV10 single point, 2 runs (76 atoms, 18 k-points, spin-polarised): 14 to 21 s each on 16 vCPUs.", "r²SCAN+rVV10 relaxation, 5 runs (76 atoms): from 32 s (12 k-points, 14 steps) to 2.1 min (18 k-points, 18 steps) on 16 vCPUs (Intel Xeon), summing to 4.8 min.", "r²SCAN+rVV10 single point with band energies, 2 runs (76 atoms, 3×3×3 k-mesh): 14 s (bands at 40 k-points) and 21 s (bands at 108 k-points) on 16 vCPUs (AMD EPYC).", "Together these used 97 vCPU-minutes."]}}